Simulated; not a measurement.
{"subject": "Diffusion of one Co adatom on Pt(111) with a quarter monolayer of Cl", "series": ["Adatoms on Pt(111) with a quarter monolayer of Cl, in which the adatom changes", "Co adatoms on Pt(111), with a quarter monolayer of an adsorbate, in which the adsorbate changes"], "substrate": "The cell has Pt₆₄Cl₄ and one adatom, in 11.08 × 11.08 Å at 60°, and is 23.9 Å high. It was cut from the fcc crystal (a = 3.918 Å in PBEsol), with close-packed rows along x, and its lowest 32 atoms are held. The added element's arrangement is a chosen model, p(2×2) and begun in the fcc hollows, and wasn't compared with others, such as mixed, clustered or misfitted ones. The clean slab was relaxed in each semilocal method, also from one random shake, after which it distorted by up to 0.65 Å in RPBE (which lowers the cell by 0.15 eV). Each method keeps its own lowest structure, and the others' began from r²SCAN+rVV10's. The lowest site's slab was also relaxed without its adatom. That found nothing lower in PBEsol and r²SCAN+rVV10. It ended under that clean slab, by 0.05 eV in RPBE (with atoms moved by up to 1.4 Å). So there adsorption energies count from that reconstructed layer, which this cell's size may select, and whose arrangement the site may or may not share. The clean surface's other values, the changes from it and the names of places are of the first structure. No other reconstruction was tried, whatever the real face does.", "method": {"PBEsol": "Plane-wave PAW in the DFT code, with a cutoff of 420 eV (the middle of a smooth one), 3 × 3 k-points centred on Γ, Gaussian smearing of 0.15 eV extrapolated to zero, and a dipole correction. Spin is collinear, with a free moment. Each site and saddle is converged to 0.03 eV/Å on DFT's own forces, and each saddle's DFT curvature along its path is negative or nearly zero, unless a doubt says otherwise. Forces had an SCF tolerance of 1e-6 eV an atom, which is looser than the default. Each energy had the default, and the program's search for lower electronic states. In a magnetic slab that search keeps the order of the slab's moments.", "r²SCAN+rVV10": "Converged in the same way at its own lattice constant (+0.2%), with a cutoff of 570 eV. PBEsol's points didn't give its barriers, so it had a search of its own, from those paths.", "RPBE": "Converged in the same way at its own lattice constant (+1.9%), with a cutoff of 420 eV. It had a search of its own, from PBEsol's paths. Its search took in a site that another search had found, and that proved lower in this method.", "search": "The learned potential PET-OMat-S v1.0.0 and then PET-OMAD-S v1.0.0, corrected to this case's 159 PBEsol points, proposed the structures. From 10 unlike places it found 10 sites and traced 12 paths between sites. Exchange with the surface's atoms isn't covered. Every energy here is DFT's, but which sites a saddle joins, and the stability of each point in other directions, rest on that corrected potential.", "left_out": "The energies have no zero-point or thermal part, and no spin–orbit coupling. The cell is neutral, and the surface has no defects but those named."}, "known_errors": ["No measurement on a strained, capped, alloyed or partly covered metal was compared. Against 87 measured barriers on flat faces, mostly of metals, r²SCAN+rVV10's median error is 26% (0.08 eV), more often too high than too low, which misses our mark of 20%. Between cases that share an adatom or a substrate and differ by over 0.1 eV, it has the right order in 169 of 186 pairs, with a mean error of 47% of the mean difference. The measurements have errors too, and those of different laboratories sometimes differ severalfold. On the 67 that all three have, the median errors are 25% in r²SCAN+rVV10, 26% in PBEsol and 19% in RPBE.", "Against 26 measured adsorption energies of metal atoms, nearly all on metals, r²SCAN+rVV10's median error is 26% (0.53 eV; always guessing the measured median gives 15%), and it binds too strongly in 21. That misses our mark of 10%.", "A harder search from other starts, begun on another potential, was made for 24 random cases of this sort. It changed none of 31 barriers by over 0.03 eV, and 2 more had a value in only one of the searches. Rearranged structures are only met by chance, and it met one over 0.1 eV below the usual search's lowest in 1 of those cases. In one its lowest site was 1.6 eV (20%) higher.", "In 15 random cases on flat metals, two more layers with a finer k-mesh and more vacuum changed barriers by a mean of 0.01 eV (2% of their mean size) and at most 0.03 eV, and adsorption energies by a mean of 0.04 eV (1% or less of their mean size) and at most 0.14 eV. In 1 case the larger cell gave no barrier. In one more the two cells' lowest sites were unlike structures, 2.8 eV apart.", "In 11 random cases on flat metals, a wider cell changed barriers by a mean of 0.01 eV (3% of their mean size) and at most 0.07 eV, and adsorption energies by a mean of 0.04 eV (1% of their mean size) and at most 0.11 eV. In one more the two cells' lowest sites were unlike structures, 1.1 eV apart."], "meanings": "An adsorption energy is from the clean slab and the free atom, and is negative where the atom binds. A barrier for hopping is the highest saddle on the lowest route that was found from the adatom's lowest site to a copy of it, less that site's energy. A structure counts as rearranged, and not as a site, if an atom of the slab has left its place, or if the adatom lies over 2 Å below where it would touch the slab from above (by covalent radii). The capping Cl isn't counted in that height, so a site may lie between the caps or under them. At a site the Cl may have moved to the next hollow, but not off the slab.", "doubts": ["Some of these results are doubtful; see the notes after them."], "energies_eV": {"barrier for hopping, in the easiest direction": {"PBEsol": 0.367, "r²SCAN+rVV10": 0.32}, "adsorption energy": {"PBEsol": -5.982, "r²SCAN+rVV10": -5.76, "RPBE": -4.823}}, "not_found": ["The barrier for hopping in the easiest direction isn't given in RPBE, as the search probably missed a lower route."], "agreement_between_methods": ["The barrier for hopping spans 0.047 eV among these 2 methods, or 14% of their mean size.", "The adsorption energy spans 1.159 eV among these 3 methods, or 21% of their mean size.", "The separate search in r²SCAN+rVV10 found the directions unlike, with a barrier of 1.063 eV in any but the easiest.", "They agree on the sign of each energy that more than one of them gives."], "rates_per_second": {"about": "At 25, 100, 250 and 400 °C, for crossing one copy of that saddle from the site that its barrier counts from, by transition-state theory with no tunnelling or recrossing. The prefactors haven't been checked against measurements, and an error of 0.1 eV in a barrier changes a rate 49-fold at 25 °C and 5.6-fold at 400 °C.", "hopping, in the easiest direction": {"prefactor": "6.2e12, 7.8e12, 1.1e13, 1.4e13 (assumed to be kT/h, so these rates may be tenfold off or more)", "PBEsol": "3.9e6, 8.6e7, 3.2e9, 2.5e10", "r²SCAN+rVV10": "2.4e7, 3.7e8, 9.0e9, 5.6e10", "fastest_over_slowest": "6.2, 4.3, 2.8, 2.2"}}, "routes_in_PBEsol": {"barrier for hopping, in the easiest direction": "Routes of this height span the whole plane. On the corrected potential one of them has 5 moves, of 2.8, 1.2, 0.0, 1.5 and 1.3 Å, and advances by (2.8, 4.8) Å. A move of under 0.3 Å is the surface's own rearrangement, such as a dimer's flip. At its highest saddle it is mostly the surface's atoms that move."}, "sites_and_saddles_in_PBEsol": {"lowest site": {"nearest_neighbours_A": "1 Cl at 2.15, 1 Cl at 2.16, 2 Pt at 2.40", "height_over_the_clean_slab's_outermost_atom_A": -0.0, "most_displaced_atom_of_the_slab": "Cl, by 1.88 Å, with its neighbours 1 Co at 2.15, 1 Pt at 2.43 Å", "adatom's_Bader_charge_e": 0.76, "adatom's_Hirshfeld_moment_muB": 1.98, "cell's_moment_muB": 3.35, "change_in_the_work_function_eV": 0.14, "atoms_around_the_adatom_A": "Co 0.00 0.00 0.00; Cl -1.74 -1.03 0.70; Cl 1.76 1.04 0.70; Pt -0.66 1.35 -1.87; Pt 0.77 -1.23 -1.92; Pt -2.01 -1.18 -1.71; Pt 2.08 1.29 -1.70; Pt -3.34 1.21 -1.88; Pt -0.69 -3.56 -1.86; Pt 3.52 -1.11 -1.86; Pt 0.77 3.67 -1.86"}, "saddle of the hop": {"energy_over_the_lowest_site_eV": 0.367, "nearest_neighbours_A": "1 Cl at 2.09, 2 Cl at 2.23, 1 Pt at 2.45, 1 Pt at 2.84, 1 Pt at 2.85", "height_over_the_clean_slab's_outermost_atom_A": 0.32, "most_displaced_atom_of_the_slab": "Cl, by 1.85 Å, with its neighbours 1 Co at 2.09 Å", "adatom's_Bader_charge_e": 0.93, "adatom's_Hirshfeld_moment_muB": 2.28, "cell's_moment_muB": 3.6, "change_in_the_work_function_eV": 0.64, "adatom's_rough_share_of_the_motion_along_the_path": 0.18, "atoms_around_the_adatom_A": "Co 0.00 0.00 0.00; Cl 1.46 0.84 1.24; Cl -0.35 -2.18 0.27; Cl -2.06 0.80 0.27; Pt 1.00 0.58 -2.16; Pt -0.44 -1.89 -2.07; Pt -1.87 0.57 -2.07; Pt 2.32 -1.83 -2.23; Pt -0.43 2.94 -2.23"}, "other site 1": {"energy_over_the_lowest_site_eV": 0.176, "nearest_neighbours_A": "1 Cl at 2.14, 1 Cl at 2.15, 2 Pt at 2.40", "height_over_the_clean_slab's_outermost_atom_A": -0.02, "most_displaced_atom_of_the_slab": "Cl, by 1.90 Å, with its neighbours 1 Co at 2.14, 1 Pt at 2.43 Å", "adatom's_Bader_charge_e": 0.76, "adatom's_Hirshfeld_moment_muB": 1.97, "cell's_moment_muB": 3.28, "change_in_the_work_function_eV": 0.46, "atoms_around_the_adatom_A": "Co 0.00 0.00 0.00; Cl -1.75 -1.02 0.70; Cl 1.77 1.02 0.69; Pt -0.70 1.33 -1.87; Pt 0.77 -1.25 -1.90; Pt -2.03 -1.17 -1.71; Pt 2.11 1.27 -1.70; Pt -3.42 1.23 -1.87; Pt -0.69 -3.59 -1.86; Pt 3.54 -1.08 -1.85; Pt 0.76 3.64 -1.85; Pt 0.75 0.44 -4.09"}, "other site 2": {"energy_over_the_lowest_site_eV": 0.311, "nearest_neighbours_A": "2 Cl at 2.17, 1 Pt at 2.39, 2 Pt at 2.60", "height_over_the_clean_slab's_outermost_atom_A": 0.02, "most_displaced_atom_of_the_slab": "Cl, by 1.47 Å, with its neighbours 1 Co at 2.17, 1 Pt at 2.50 Å", "adatom's_Bader_charge_e": 0.73, "adatom's_Hirshfeld_moment_muB": 1.89, "cell's_moment_muB": 2.62, "change_in_the_work_function_eV": 0.13, "atoms_around_the_adatom_A": "Co 0.00 0.00 0.00; Cl -0.38 -2.05 0.59; Cl 1.59 1.36 0.59; Pt 1.10 -0.64 -2.02; Pt -0.35 1.80 -1.85; Pt -1.73 -0.60 -1.85; Pt 2.37 1.83 -1.74; Pt -0.40 -2.97 -1.74; Pt -3.04 1.75 -1.89"}, "other site 3": {"energy_over_the_lowest_site_eV": 0.485, "nearest_neighbours_A": "2 Cl at 2.17, 1 Pt at 2.39, 1 Pt at 2.60, 1 Pt at 2.61", "height_over_the_clean_slab's_outermost_atom_A": 0.01, "most_displaced_atom_of_the_slab": "Cl, by 1.50 Å, with its neighbours 1 Pt at 2.27 Å", "adatom's_Bader_charge_e": 0.73, "adatom's_Hirshfeld_moment_muB": 1.89, "cell's_moment_muB": 2.6, "change_in_the_work_function_eV": 0.43, "atoms_around_the_adatom_A": "Co 0.00 0.00 0.00; Cl 1.58 1.38 0.55; Cl -0.38 -2.06 0.57; Pt 1.11 -0.64 -2.02; Pt -1.73 -0.57 -1.85; Pt -0.37 1.81 -1.85; Pt -0.37 -2.99 -1.75; Pt 2.39 1.83 -1.75; Pt -3.09 1.81 -1.88"}}, "in_the_other_searches": {"r²SCAN+rVV10": {"lowest site": {"nearest_neighbours_A": "3 Cl at 2.27, 1 Pt at 2.42", "size_of_the_adatom's_moment_muB": 2.42}, "saddle of the easiest hop": {"nearest_neighbours_A": "1 Cl at 2.21, 1 Cl at 2.22, 2 Pt at 2.46, 1 Pt at 2.93", "size_of_the_adatom's_moment_muB": 2.3}}, "RPBE": {"lowest site": {"nearest_neighbours_A": "3 Cl at 2.27, 1 Pt at 2.47", "size_of_the_adatom's_moment_muB": 2.3}, "saddle of the easiest hop": {"nearest_neighbours_A": "1 Pt at 2.42, 1 Pt at 2.48, 1 Pt at 2.57", "size_of_the_adatom's_moment_muB": 2.29}}}, "clean_surface": {"work_function_eV": {"PBEsol": 5.21, "r²SCAN+rVV10": 5.41, "RPBE": 5.47}, "largest_Hirshfeld_moment_of_an_atom_muB": {"PBEsol": 0.0, "r²SCAN+rVV10": 0.39, "RPBE": 0.0}}, "free_atom": {"moment_muB": {"PBEsol": 3.0, "r²SCAN+rVV10": 3.0, "RPBE": 3.0}}, "notes_on_the_results": {"doubts": ["The search in r²SCAN+rVV10 and RPBE ended with a site or path that DFT hadn't converged and that might change a barrier.", "In RPBE the routes are those of an earlier round of the search. The last round's corrected potential lost one of them, or put its site or top at a point that DFT hadn't converged, within 0.1 eV.", "r²SCAN+rVV10 converged on a lower saddle than the one given, which the search's last paths don't include, so it may have missed a lower route.", "At the saddle of the hop one Pt–Cl bond has gone from 2.46 to 3.44 Å, with that Cl 2.09 Å from the adatom. So that barrier is of a move that breaks or stretches such a bond, and only the corrected potential says that it's remade afterwards.", "The clean slab is magnetic in r²SCAN+rVV10 (up to 0.39 μB on an atom), but not in PBEsol and RPBE. That magnetism may be an error of the functional, which its values then carry.", "The clean slab takes another structure in RPBE than in r²SCAN+rVV10, so their values are for unlike surfaces."]}, "run_times": ["r²SCAN+rVV10 relaxation of a bulk metal in the DFT code (1 atoms): 10 s on 8 vCPUs (AMD EPYC).", "r²SCAN+rVV10 relaxation of a clean slab (68 atoms): 1,627 s on 16 vCPUs (AMD EPYC).", "PBEsol relaxation of a bulk metal in the DFT code (1 atoms): 7 s on 8 vCPUs (AMD EPYC).", "PBEsol relaxation of a clean slab, 2 runs (68 atoms): 63 to 554 s each on 16 vCPUs (AMD EPYC, AMD EPYC 9755).", "search for sites and paths on the learned potential PET-OMat-S v1.0.0 (69 atoms): 1,441 s on 8 vCPUs (AMD EPYC).", "PBEsol single points that steer the search in the DFT code, 34 runs (69 atoms): 10 to 42 s each on one H100.", "search for sites and paths on the learned potential PET-OMAD-S v1.0.0, corrected to the DFT points so far, 5 runs (69 atoms): 554 to 1,715 s each on 16 vCPUs (AMD EPYC, Intel Xeon).", "PBEsol points that settle a minimum, and its search for lower states, in the DFT code, 12 runs (69 atoms): 28 to 103 s each on one H100.", "PBEsol points that settle a saddle, and its search for lower states, in the DFT code, 12 runs (69 atoms): 27 to 87 s each on one H100.", "search for sites and paths on the learned potential PET-OMAD-S v1.0.0, corrected to the DFT points so far, 6 runs (69 atoms): 166 to 630 s each on 8 vCPUs (AMD EPYC, Intel Xeon).", "PBEsol single point of a clean slab, with the search for lower states, in the DFT code (68 atoms): 425 s on 16 vCPUs (Intel Xeon).", "PBEsol states of a free atom in the DFT code (1 atoms): 26 s on 8 vCPUs (AMD EPYC).", "r²SCAN+rVV10 single point of a clean slab, with the search for lower states, in the DFT code (68 atoms): 1,506 s on 16 vCPUs (Intel Xeon Platinum 8488C).", "r²SCAN+rVV10 states of a free atom in the DFT code (1 atoms): 275 s on 8 vCPUs (AMD EPYC).", "r²SCAN+rVV10 points that settle a minimum, and its search for lower states, in the DFT code, 15 runs (69 atoms): 63 to 152 s each on one H100.", "r²SCAN+rVV10 points that settle a saddle, and its search for lower states, in the DFT code, 35 runs (69 atoms): 70 to 294 s each on one H100.", "search for sites and paths on the learned potential PET-OMat-S v1.0.0, corrected to the DFT points so far, 8 runs (69 atoms): 332 to 4,480 s each on 8 vCPUs (AMD EPYC, Intel Xeon).", "r²SCAN+rVV10 single points that steer the search in the DFT code, 85 runs (69 atoms): 31 to 120 s each on one H100.", "search for sites and paths on the learned potential PET-OMat-S v1.0.0, corrected to the DFT points so far, 33 runs (69 atoms): 198 to 3,268 s each on 16 vCPUs (AMD EPYC, Intel Xeon).", "RPBE relaxation of a bulk metal in the DFT code (1 atoms): 8 s on 8 vCPUs (AMD EPYC).", "RPBE relaxation of a clean slab, 2 runs (68 atoms): 87 to 547 s each on 16 vCPUs (Intel Xeon 6975P-C).", "RPBE single point of a clean slab, with the search for lower states, in the DFT code (68 atoms): 494 s on 16 vCPUs (Intel Xeon 6975P-C).", "RPBE states of a free atom in the DFT code (1 atoms): 30 s on 8 vCPUs (AMD EPYC).", "RPBE points that settle a minimum, and its search for lower states, in the DFT code, 33 runs (69 atoms): 29 to 93 s each on one H100.", "RPBE points that settle a saddle, and its search for lower states, in the DFT code, 26 runs (69 atoms): 26 to 196 s each on one H100.", "RPBE single points that steer the search in the DFT code, 116 runs (69 atoms): 11 to 41 s each on one H100.", "PBEsol relaxation of a clean slab (68 atoms): 12 s on one H100.", "PBEsol single point of a clean slab, with the search for lower states, in the DFT code (68 atoms): 24 s on one H100.", "r²SCAN+rVV10 relaxation of a clean slab (68 atoms): 35 s on one H100.", "r²SCAN+rVV10 single point of a clean slab, with the search for lower states, in the DFT code (68 atoms): 68 s on one H100.", "RPBE relaxation of a clean slab (68 atoms): 11 s on one H100.", "RPBE single point of a clean slab, with the search for lower states, in the DFT code (68 atoms): 22 s on one H100."]}